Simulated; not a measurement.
{"series": "dissociative adsorption, as the face changes (reaction: H₂Se(g) → SeH* + H*; crystal: Ge; cover of the other sites: none)", "what_changes": "the face", "about": "These values are gathered from the members' own records, and the series may have further members that aren't given here. A pair of members is compared in the methods that have both. The methods disagree on it if two put it in opposite orders, each by more than any stated margin, and it's otherwise too close to tell if one is within that margin. Signs are counted likewise. A percentage is null where the mean size is within the margin. Agreement between methods doesn't show that they're right.", "quantities": [{"quantity": "the barrier from the lowest earlier minimum on the surface to the saddle, in eV", "methods_and_checks": ["Plane-wave PAW DFT on slabs in the DFT code, with no zero-point terms. A learned potential proposed the structures, r²SCAN+rVV10 converged them, and any other method is a single point on those. This sort of step missed our check against measurements. Against 3 measured activation energies of hydrides' and HCl's sticking on Si(001) and Ge(001), with zero-point terms added and the lowest of our mechanisms for each, r²SCAN+rVV10 was off by 0.33 eV on average (98% of their mean size), and too low in each. On the same structures the error was 0.26 eV (77%) in HSE06-D3(BJ), 0.21 eV (62%) in rev-vdW-DF2, 0.19 eV (57%) in RPBE. An apparent activation energy of sticking is only a rough measure of the saddle's energy from the gas. RPBE has no dispersion term, so can put a state that dispersion binds, as it does a large adsorbed molecule, far too high. The methods' agreement is therefore also counted without it."], "members": [{"member": "(001)-2×1, at the two atoms of one dimer (bare Ge and bare Ge)", "r²SCAN+rVV10": 0.19, "HSE06-D3(BJ)": 0.26, "rev-vdW-DF2": 0.24, "RPBE": 0.23}, {"member": "(111)-2×2 with adatoms, at an adatom and the nearest rest atom (bare Ge and bare Ge)", "r²SCAN+rVV10": 0.06, "HSE06-D3(BJ)": 0.11, "rev-vdW-DF2": 0.08, "RPBE": 0.04}], "agreement": {"margin": 0.03, "all methods but RPBE": {"on_each_member's_sign": {"agree": 2, "disagree": 0}, "on_each_pair's_order": {"agree": 1, "disagree": 0}}, "all methods": {"on_each_member's_sign": {"agree": 2, "disagree": 0}, "on_each_pair's_order": {"agree": 1, "disagree": 0}}, "HSE06-D3(BJ) against r²SCAN+rVV10": {"on_each_member's_sign": {"agree": 2, "disagree": 0}, "on_each_pair's_order": {"agree": 1, "disagree": 0}, "mean_difference": 0.06, "mean_absolute_difference_as_percent_of_the_mean_size": 48.0, "mean_absolute_difference_in_changes_between_members_as_percent_of_their_mean_size": 15.4}, "rev-vdW-DF2 against r²SCAN+rVV10": {"on_each_member's_sign": {"agree": 2, "disagree": 0}, "on_each_pair's_order": {"agree": 1, "disagree": 0}, "mean_difference": 0.035, "mean_absolute_difference_as_percent_of_the_mean_size": 28.0, "mean_absolute_difference_in_changes_between_members_as_percent_of_their_mean_size": 23.1}, "RPBE against r²SCAN+rVV10": {"on_each_member's_sign": {"agree": 2, "disagree": 0}, "on_each_pair's_order": {"agree": 1, "disagree": 0}, "mean_difference": 0.01, "mean_absolute_difference_as_percent_of_the_mean_size": 24.0, "mean_absolute_difference_in_changes_between_members_as_percent_of_their_mean_size": 46.2}}}, {"quantity": "the largest rise on the whole way from the reactants to the products, any desorption included, in eV", "methods_and_checks": ["Plane-wave PAW DFT on slabs in the DFT code, with no zero-point terms. A learned potential proposed the structures, r²SCAN+rVV10 converged them, and any other method is a single point on those. This sort of step missed our check against measurements. Against 3 measured activation energies of hydrides' and HCl's sticking on Si(001) and Ge(001), with zero-point terms added and the lowest of our mechanisms for each, r²SCAN+rVV10 was off by 0.33 eV on average (98% of their mean size), and too low in each. On the same structures the error was 0.26 eV (77%) in HSE06-D3(BJ), 0.21 eV (62%) in rev-vdW-DF2, 0.19 eV (57%) in RPBE. An apparent activation energy of sticking is only a rough measure of the saddle's energy from the gas. RPBE has no dispersion term, so can put a state that dispersion binds, as it does a large adsorbed molecule, far too high. The methods' agreement is therefore also counted without it."], "members": [{"member": "(001)-2×1, at the two atoms of one dimer (bare Ge and bare Ge)", "r²SCAN+rVV10": 0.19, "HSE06-D3(BJ)": 0.26, "rev-vdW-DF2": 0.24, "RPBE": 0.23}, {"member": "(111)-2×2 with adatoms, at an adatom and the nearest rest atom (bare Ge and bare Ge)", "r²SCAN+rVV10": 0.06, "HSE06-D3(BJ)": 0.11, "rev-vdW-DF2": 0.08, "RPBE": 0.13}], "agreement": {"margin": 0.03, "all methods but RPBE": {"on_each_member's_sign": {"agree": 2, "disagree": 0}, "on_each_pair's_order": {"agree": 1, "disagree": 0}}, "all methods": {"on_each_member's_sign": {"agree": 2, "disagree": 0}, "on_each_pair's_order": {"agree": 1, "disagree": 0}}, "HSE06-D3(BJ) against r²SCAN+rVV10": {"on_each_member's_sign": {"agree": 2, "disagree": 0}, "on_each_pair's_order": {"agree": 1, "disagree": 0}, "mean_difference": 0.06, "mean_absolute_difference_as_percent_of_the_mean_size": 48.0, "mean_absolute_difference_in_changes_between_members_as_percent_of_their_mean_size": 15.4}, "rev-vdW-DF2 against r²SCAN+rVV10": {"on_each_member's_sign": {"agree": 2, "disagree": 0}, "on_each_pair's_order": {"agree": 1, "disagree": 0}, "mean_difference": 0.035, "mean_absolute_difference_as_percent_of_the_mean_size": 28.0, "mean_absolute_difference_in_changes_between_members_as_percent_of_their_mean_size": 23.1}, "RPBE against r²SCAN+rVV10": {"on_each_member's_sign": {"agree": 2, "disagree": 0}, "on_each_pair's_order": {"agree": 1, "disagree": 0}, "mean_difference": 0.055, "mean_absolute_difference_as_percent_of_the_mean_size": 44.0, "mean_absolute_difference_in_changes_between_members_as_percent_of_their_mean_size": 23.1}}}, {"quantity": "the saddle's energy from the gas, in eV", "methods_and_checks": ["Plane-wave PAW DFT on slabs in the DFT code, with no zero-point terms. A learned potential proposed the structures, r²SCAN+rVV10 converged them, and any other method is a single point on those. This sort of step missed our check against measurements. Against 3 measured activation energies of hydrides' and HCl's sticking on Si(001) and Ge(001), with zero-point terms added and the lowest of our mechanisms for each, r²SCAN+rVV10 was off by 0.33 eV on average (98% of their mean size), and too low in each. On the same structures the error was 0.26 eV (77%) in HSE06-D3(BJ), 0.21 eV (62%) in rev-vdW-DF2, 0.19 eV (57%) in RPBE. An apparent activation energy of sticking is only a rough measure of the saddle's energy from the gas. RPBE has no dispersion term, so can put a state that dispersion binds, as it does a large adsorbed molecule, far too high. The methods' agreement is therefore also counted without it."], "members": [{"member": "(001)-2×1, at the two atoms of one dimer (bare Ge and bare Ge)", "r²SCAN+rVV10": -0.68, "HSE06-D3(BJ)": -0.69, "rev-vdW-DF2": -0.5, "RPBE": -0.08}, {"member": "(111)-2×2 with adatoms, at an adatom and the nearest rest atom (bare Ge and bare Ge)", "r²SCAN+rVV10": -0.29, "HSE06-D3(BJ)": -0.35, "rev-vdW-DF2": -0.23, "RPBE": 0.13}], "agreement": {"margin": 0.03, "all methods but RPBE": {"on_each_member's_sign": {"agree": 2, "disagree": 0}, "on_each_pair's_order": {"agree": 1, "disagree": 0}}, "all methods": {"on_each_member's_sign": {"agree": 1, "disagree": 1}, "on_each_pair's_order": {"agree": 1, "disagree": 0}}, "HSE06-D3(BJ) against r²SCAN+rVV10": {"on_each_member's_sign": {"agree": 2, "disagree": 0}, "on_each_pair's_order": {"agree": 1, "disagree": 0}, "mean_difference": -0.035, "mean_absolute_difference_as_percent_of_the_mean_size": 7.2, "mean_absolute_difference_in_changes_between_members_as_percent_of_their_mean_size": 12.8}, "rev-vdW-DF2 against r²SCAN+rVV10": {"on_each_member's_sign": {"agree": 2, "disagree": 0}, "on_each_pair's_order": {"agree": 1, "disagree": 0}, "mean_difference": 0.12, "mean_absolute_difference_as_percent_of_the_mean_size": 24.7, "mean_absolute_difference_in_changes_between_members_as_percent_of_their_mean_size": 30.8}, "RPBE against r²SCAN+rVV10": {"on_each_member's_sign": {"agree": 1, "disagree": 1}, "on_each_pair's_order": {"agree": 1, "disagree": 0}, "mean_difference": 0.51, "mean_absolute_difference_as_percent_of_the_mean_size": 105.2, "mean_absolute_difference_in_changes_between_members_as_percent_of_their_mean_size": 46.2}}}, {"quantity": "the adsorption energy, in eV", "methods_and_checks": ["Plane-wave PAW DFT on slabs in the DFT code, with no zero-point terms. A learned potential proposed the structures, r²SCAN+rVV10 converged them, and any other method is a single point on those. This sort of step missed our check against measurements. Against 3 measured activation energies of hydrides' and HCl's sticking on Si(001) and Ge(001), with zero-point terms added and the lowest of our mechanisms for each, r²SCAN+rVV10 was off by 0.33 eV on average (98% of their mean size), and too low in each. On the same structures the error was 0.26 eV (77%) in HSE06-D3(BJ), 0.21 eV (62%) in rev-vdW-DF2, 0.19 eV (57%) in RPBE. An apparent activation energy of sticking is only a rough measure of the saddle's energy from the gas. RPBE has no dispersion term, so can put a state that dispersion binds, as it does a large adsorbed molecule, far too high. The methods' agreement is therefore also counted without it."], "members": [{"member": "(001)-2×1, at the two atoms of one dimer (bare Ge and bare Ge)", "r²SCAN+rVV10": -0.87, "HSE06-D3(BJ)": -0.95, "rev-vdW-DF2": -0.74, "RPBE": -0.32}, {"member": "(111)-2×2 with adatoms, at an adatom and the nearest rest atom (bare Ge and bare Ge)", "r²SCAN+rVV10": -0.35, "HSE06-D3(BJ)": -0.46, "rev-vdW-DF2": -0.31, "RPBE": 0.09}], "agreement": {"margin": 0.03, "all methods but RPBE": {"on_each_member's_sign": {"agree": 2, "disagree": 0}, "on_each_pair's_order": {"agree": 1, "disagree": 0}}, "all methods": {"on_each_member's_sign": {"agree": 1, "disagree": 1}, "on_each_pair's_order": {"agree": 1, "disagree": 0}}, "HSE06-D3(BJ) against r²SCAN+rVV10": {"on_each_member's_sign": {"agree": 2, "disagree": 0}, "on_each_pair's_order": {"agree": 1, "disagree": 0}, "mean_difference": -0.095, "mean_absolute_difference_as_percent_of_the_mean_size": 15.6, "mean_absolute_difference_in_changes_between_members_as_percent_of_their_mean_size": 5.8}, "rev-vdW-DF2 against r²SCAN+rVV10": {"on_each_member's_sign": {"agree": 2, "disagree": 0}, "on_each_pair's_order": {"agree": 1, "disagree": 0}, "mean_difference": 0.085, "mean_absolute_difference_as_percent_of_the_mean_size": 13.9, "mean_absolute_difference_in_changes_between_members_as_percent_of_their_mean_size": 17.3}, "RPBE against r²SCAN+rVV10": {"on_each_member's_sign": {"agree": 1, "disagree": 1}, "on_each_pair's_order": {"agree": 1, "disagree": 0}, "mean_difference": 0.495, "mean_absolute_difference_as_percent_of_the_mean_size": 81.1, "mean_absolute_difference_in_changes_between_members_as_percent_of_their_mean_size": 21.2}}}, {"quantity": "the reaction energy, in eV", "methods_and_checks": ["Plane-wave PAW DFT on slabs in the DFT code, with no zero-point terms. A learned potential proposed the structures, r²SCAN+rVV10 converged them, and any other method is a single point on those. This sort of step missed our check against measurements. Against 3 measured activation energies of hydrides' and HCl's sticking on Si(001) and Ge(001), with zero-point terms added and the lowest of our mechanisms for each, r²SCAN+rVV10 was off by 0.33 eV on average (98% of their mean size), and too low in each. On the same structures the error was 0.26 eV (77%) in HSE06-D3(BJ), 0.21 eV (62%) in rev-vdW-DF2, 0.19 eV (57%) in RPBE. An apparent activation energy of sticking is only a rough measure of the saddle's energy from the gas. RPBE has no dispersion term, so can put a state that dispersion binds, as it does a large adsorbed molecule, far too high. The methods' agreement is therefore also counted without it."], "members": [{"member": "(001)-2×1, at the two atoms of one dimer (bare Ge and bare Ge)", "r²SCAN+rVV10": -1.95, "HSE06-D3(BJ)": -1.98, "rev-vdW-DF2": -1.58, "RPBE": -1.2}, {"member": "(111)-2×2 with adatoms, at an adatom and the nearest rest atom (bare Ge and bare Ge)", "r²SCAN+rVV10": -1.37, "HSE06-D3(BJ)": -1.47, "rev-vdW-DF2": -1.04, "RPBE": -0.86}], "agreement": {"margin": 0.03, "all methods but RPBE": {"on_each_member's_sign": {"agree": 2, "disagree": 0}, "on_each_pair's_order": {"agree": 1, "disagree": 0}}, "all methods": {"on_each_member's_sign": {"agree": 2, "disagree": 0}, "on_each_pair's_order": {"agree": 1, "disagree": 0}}, "HSE06-D3(BJ) against r²SCAN+rVV10": {"on_each_member's_sign": {"agree": 2, "disagree": 0}, "on_each_pair's_order": {"agree": 1, "disagree": 0}, "mean_difference": -0.065, "mean_absolute_difference_as_percent_of_the_mean_size": 3.9, "mean_absolute_difference_in_changes_between_members_as_percent_of_their_mean_size": 12.1}, "rev-vdW-DF2 against r²SCAN+rVV10": {"on_each_member's_sign": {"agree": 2, "disagree": 0}, "on_each_pair's_order": {"agree": 1, "disagree": 0}, "mean_difference": 0.35, "mean_absolute_difference_as_percent_of_the_mean_size": 21.1, "mean_absolute_difference_in_changes_between_members_as_percent_of_their_mean_size": 6.9}, "RPBE against r²SCAN+rVV10": {"on_each_member's_sign": {"agree": 2, "disagree": 0}, "on_each_pair's_order": {"agree": 1, "disagree": 0}, "mean_difference": 0.63, "mean_absolute_difference_as_percent_of_the_mean_size": 38.0, "mean_absolute_difference_in_changes_between_members_as_percent_of_their_mean_size": 41.4}}}]}